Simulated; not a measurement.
{"formula": "La3CuSnS7", "space_group": "P6_3", "property": "band gap", "method": {"name": "HSE06, without phonons or spin–orbit coupling, but for the values that name the coupling", "program": "dft", "known_error": "In our tests on 80 compounds of Cu or Ag, HSE06 missed the measured gap by 0.35 eV on average, and was usually too narrow."}, "notes": ["HSE06's band edges were sought on its k-mesh, at points where the ground state's bands lie at or near their edges, and where its own levels pointed to a narrower gap. So a place that symmetry doesn't fix is usually taken from those bands, and is only rough.", "The change that spin–orbit coupling makes to the gap is from HSE06 made self-consistent with it.", "Coordinates of k are in the reciprocal axes of the conventional cell."], "values": {"band_gap_eV": 2.87, "gap_type": "indirect, but nearly direct", "valence_top_at": "near k = (0, 0, 0.19)", "conduction_bottom_at": "near k = (0, 0, 0.34)", "least_direct_gap_eV": 2.9, "least_direct_gap_at": "near k = (0, 0, 0.34)", "band_gap_with_spin_orbit_eV": 2.86, "gap_type_with_spin_orbit": "indirect", "least_direct_gap_with_spin_orbit_eV": 2.89}, "structure": {"cell": {"a": 10.334, "c": 6.137}, "sites": [["La", "6c", 0.1352, 0.3569, 0], ["Cu", "2a", 0, 0, 0.0492], ["Sn", "2b", "1/3", "2/3", 0.4246], ["S", "2b", "1/3", "2/3", 0.8091], ["S", "6c", 0.0917, 0.5743, 0.2602], ["S", "6c", 0.0962, 0.2489, 0.5345]], "relaxed_in": "r²SCAN", "starting_structure": "a calculated one from the Materials Project"}, "ground_state": {"method": "r²SCAN", "program": "dft", "energy_above_hull_meV_per_atom": 0, "band_gap_eV": 2.11, "band_gap_with_spin_orbit_eV": 2.09, "magnetic_order": "none"}, "notes_on_the_results": {"notes": ["At their nearest, the two edges' k-points lie 0.15 Å⁻¹ apart."]}, "run_times": {"this_property": ["HSE06 single point with band energies (24 atoms, 36 k-points, bands at 3 k-points): 51 s on 32 vCPUs (AMD EPYC).", "HSE06 single point with band energies (24 atoms, 12 k-points, bands at 2 k-points): 44 s on 16 vCPUs (AMD EPYC).", "HSE06+SOC single point with band energies (24 atoms, 12 k-points, bands at 2 k-points): 11 min on 8 vCPUs (AMD EPYC).", "Together these used 2.1 vCPU-hours."]}}